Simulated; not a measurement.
{"formula": "TiSbS4", "space_group": "C2/m", "property": "Mössbauer parameters", "of": {"nucleus": "121Sb"}, "method": {"name": "r²SCAN+rVV10", "program": "dft", "known_error": "In our tests its isomer shifts missed 16 measured ones by 0.5 mm/s on average, and its quadrupole couplings missed 83 measured ones of various elements, three of them Sb's, by 10% in the median."}, "notes": ["The parameters are for atoms at rest. Velocities are for the γ ray of 37.13 keV. The coupling is eQVzz, for the ground level's tabulated quadrupole moment Q of −543 mb (Stone, IAEA, INDC(NDS)-0833, 2021).", "The isomer shift is against InSb, from the density at the nucleus by a straight line that is fitted to the measured shifts of 16 sites. In our tests that line put InSb itself at +0.47 mm/s, and not at zero. How well it ranks similar crystals hasn't been tested.", "Spin–orbit coupling is left out, which can move the gradients at and beside Sb. In our tests it moved some heavy elements' by next to nothing, and Bi's in Bi₂Se₃ by over half.", "Where the asymmetry is near 1, the signs and Vzz's axis say little."], "values": {"sites": {"Sb": {"isomer_shift_mm_per_s": -1.9, "quadrupole_coupling_mm_per_s": -1.3, "Vzz_1e21_V_per_m2": 2.96, "asymmetry": 0.87, "Vzz_axis": "at 61° to its shortest bond (to S)"}}}, "structure": {"cell": {"a": 13.272, "b": 3.556, "c": 6.297, "beta": 118.79}, "sites": [["Ti", "2a", 0, 0, 0], ["Sb", "2d", 0, 0.5, 0.5], ["S", "4i", 0.1244, 0, 0.4383], ["S", "4i", 0.381, 0, 0.0369]], "relaxed_in": "r²SCAN+rVV10", "starting_structure": "a calculated one from the Alexandria database"}, "ground_state": {"method": "r²SCAN+rVV10", "program": "dft", "energy_above_hull_meV_per_atom": 54, "magnetic_order": "none"}, "notes_on_the_results": {"notes": ["By Löwdin's projections, Sb's valence shell holds 1.61 s and 2.38 p electrons, of which the p orbital along the axis of Vzz holds 0.78 electrons, and the two across it 0.80 each on average. These counts move charge from anions to cations, so they compare only between sites with like neighbours, and to about 0.03 electron. In our tests an imbalance of under 0.2 electron followed the gradient poorly. In a few test crystals an s electron was worth about −19 mm/s of shift, and a p electron +1."]}, "run_times": {"this_property": ["r²SCAN+rVV10 single point with electric field gradients, 2 runs (6 atoms): 12 s (1,536 k-points) and 22 s (3,072 k-points) on 16 vCPUs (AMD EPYC).", "r²SCAN+rVV10 single point (6 atoms, 768 k-points): 10 s on 16 vCPUs (AMD EPYC).", "Together these used 12 vCPU-minutes."]}}